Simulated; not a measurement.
{"formula": "RbKS", "space_group": "Pnma", "property": "effective masses", "method": {"name": "r²SCAN+rVV10 without spin–orbit coupling or phonons, as the bare bands' conductivity masses, averaged over each edge's carriers at 300 K", "program": "The DFT code and BoltzTraP2 26.3.1", "known_error": "We have no test on bands as narrow as its holes', whose masses depend strongly on the functional, and whose real carriers often hop as small polarons, while in our tests the electrons' masses of 12 semiconductors were 8% off HSE06's."}, "notes": ["A carrier's mass is the harmonic mean over directions.", "The distance to the next band is the least at one k-point, among the states within 0.1 eV of the edge.", "The remaining notes are on the crystal's structure and ground state.", "The gap in r²SCAN+rVV10 is typically 20 to 30% too narrow, by our tests."], "caution": "The crystal's structure or ground state is in some doubt; see the notes after the results.", "values": {"electron_mass_mₑ": 0.33, "electron_masses_by_direction_mₑ": {"along a": 0.32, "along c": 0.32, "along b": 0.34}, "electron_density_of_states_mass_mₑ": 0.32, "effective_density_of_conduction_states_at_300_K_per_cm3": 4.6e+18, "conduction_bottom_at": "Γ", "distance_to_the_next_conduction_band_eV": 1.11, "hole_mass_mₑ": 3.4, "hole_masses_by_direction_mₑ": {"along b": 1.6, "along a": 5.9, "along c": 9.4}, "hole_density_of_states_mass_mₑ": 3.7, "effective_density_of_valence_states_at_300_K_per_cm3": 1.8e+20, "valence_top_at": "Γ", "distance_to_the_next_valence_band_eV": 0.0}, "structure": {"cell": {"a": 8.135, "b": 4.977, "c": 9.38}, "sites": [["Rb", "4c", 0.0209, 0.25, 0.1821], ["K", "4c", 0.1502, 0.25, 0.576], ["S", "4c", 0.2635, 0.25, 0.8923]], "relaxed_in": "r²SCAN+rVV10", "starting_structure": "a calculated one from the Materials Project"}, "ground_state": {"method": "r²SCAN+rVV10", "program": "dft", "energy_above_hull_meV_per_atom": 0, "magnetic_order": "none"}, "notes_on_the_results": {"notes": ["The remaining notes are on the crystal's structure and ground state.", "Learned potentials relaxed some other structures of this formula and put them higher, and DFT didn't calculate them, so one may still be lower."]}, "run_times": {"this_property": ["r²SCAN+rVV10 single point with band energies, 6 runs (12 atoms, 24 k-points): from 5 s (bands at 36 k-points) to 13 s (bands at 320 k-points) on 16 vCPUs (AMD EPYC), summing to 57 s.", "BoltzTraP2, band interpolation and Boltzmann transport (12 atoms, 11 bands, 388 irreducible k-points): 11 s on 4 vCPUs (Intel Xeon).", "Together these used 16 vCPU-minutes."]}}